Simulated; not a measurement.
{"formula": "RbCdAuS2", "space_group": "Pcca", "property": "band gap", "method": {"name": "HSE06, without phonons or spin–orbit coupling, but for the values that name the coupling", "program": "dft", "known_error": "In our tests on 150 semiconductors to which it gave 1 to 4 eV, HSE06 missed the measured gap by 0.3 eV on average, and was up to about 1 eV too narrow in ionic ones."}, "notes": ["HSE06's band edges were sought on its k-mesh, at points where the ground state's bands lie at or near their edges, and where its own levels pointed to a narrower gap. So a place that symmetry doesn't fix is usually taken from those bands, and is only rough.", "The change that spin–orbit coupling makes to the gap is from HSE06 made self-consistent with it.", "In our tests on 16 gaps under 4 eV, HSE06 with the coupling was 0.2 eV narrower than measured on average, and it can be 1 eV narrower in an ionic crystal.", "Coordinates of k are in the reciprocal axes of the conventional cell."], "structure": {"cell": {"a": 13.787, "b": 5.622, "c": 6.868}, "sites": [["Rb", "4c", 0, 0.2866, 0.25], ["Cd", "4d", 0.25, 0, 0.0903], ["Au", "4e", 0.25, 0.5, 0.3461], ["S", "8f", 0.1343, 0.2019, 0.8418]], "relaxed_in": "r²SCAN+rVV10", "starting_structure": "a measured one from the Crystallography Open Database"}, "values": {"band_gap_eV": 2.96, "gap_type": "indirect", "valence_top_at": "zone-boundary point k = (0, 0.5, 0)", "conduction_bottom_at": "near k = (0, 0.13, 0)", "least_direct_gap_eV": 3.37, "least_direct_gap_at": "near k = (0, 0.07, 0)", "band_gap_with_spin_orbit_eV": 2.9, "least_direct_gap_with_spin_orbit_eV": 3.24}, "measured": ["Measured on Rb2Au2Cd2S4 (orthorhombic): band gap 2.81 eV."], "ground_state": {"method": "r²SCAN+rVV10", "program": "dft", "energy_above_hull_meV_per_atom": 3, "band_gap_eV": 2.35, "band_gap_with_spin_orbit_eV": 2.29, "magnetic_order": "none"}, "run_times": {"this_property": ["HSE06 single point with band energies (20 atoms, 16 k-points, bands at 5 k-points): 28 s on 32 vCPUs (AMD EPYC).", "HSE06 single point with band energies (20 atoms, 8 k-points, bands at 2 k-points): 25 s on 16 vCPUs (AMD EPYC).", "HSE06+SOC single point with band energies (20 atoms, 8 k-points, bands at 2 k-points): 1.9 min on 32 vCPUs (AMD EPYC).", "Together these used 81 vCPU-minutes."]}}